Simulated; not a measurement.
{"formula": "EuWO4", "space_group": "I4_1/a", "property": "the electronic and static permittivities, Born charges and optical vibrations at Γ", "method": {"name": "the dielectric response, starting from the crystal as relaxed in r²SCAN+D4", "program": "our DFT code", "run_in": "PBEsol+U", "as_run": ["In r²SCAN+D4 the gap is under 0.3 eV, so the crystal was relaxed again in PBEsol+U, with a U of 8.8 eV on Eu and 6.2 eV on W. Its cell is then 3.2% larger, and its gap on the k-mesh is 3.40 eV."], "in_general": "Perturbation theory gives the electronic permittivity and, except in most magnets, the Born charges. Where it can't take the ground state's functional, another stands in. Harmonic vibrations give the ions' part. Against measurements, r²SCAN's electronic permittivity was typically 5% off (HSE06's 2%), at worst 31% high or 66% low, and the top frequency 3%. Across 120 crystals, r²SCAN's static permittivity was typically 4% off below 20, and 21% above. Our DFT code gives the electrons' response and force constants. A repeat uses VASP. Our own scripts take slopes where runs give only forces or Berry phases, impose symmetry and sum rules, find the modes, and apply Gonze and Lee's formulas.", "caveats": ["In our tests on other crystals, without a U, PBEsol's electronic permittivity was typically 10% above measurement, and more at narrow gaps."]}, "notes": ["Our DFT code calculated the response to a field and the vibrations at Γ by perturbation theory in PBEsol+U, for the relaxed crystal, in its magnetic order."], "structure": {"origin_choice": 2, "cell": {"a": 5.361, "c": 11.675}, "sites": [["Eu", "4a", 0, 0.25, 0.125], ["W", "4b", 0, 0.25, 0.625], ["O", "16f", 0.1487, 0.0118, 0.7089]], "relaxed_in": "r²SCAN+D4", "starting_structure": "a calculated one from the Open Quantum Materials Database"}, "values": {"electronic_permittivity": 3.97, "static_permittivity": 10.2, "refractive_index": 1.992, "birefringence": 0.001, "lowest_optical_vibration_at_Γ_in_cm⁻¹": 66, "highest_vibration_at_Γ_without_the_longitudinal_shift_in_cm⁻¹": 907, "highest_vibration_at_Γ_with_the_longitudinal_shift_in_cm⁻¹": 907}, "notes_on_the_results": {"notes": ["In r²SCAN+D4 the gap is under 0.3 eV, so the crystal was relaxed again in PBEsol+U, with a U of 8.8 eV on Eu and 6.2 eV on W. Its cell is then 3.2% larger, and its gap on the k-mesh is 3.40 eV. In our tests on other crystals, without a U, PBEsol's electronic permittivity was typically 10% above measurement, and more at narrow gaps.", "Electronic permittivity ε∞, with the ions held: 3.97 in the plane of a and b and 3.97 along c, with a mean of 3.97. Well below the gap and above the vibrations, the mean gives a refractive index of 1.992, and the birefringence is 0.001, with the lower index for a field along c.", "Born charges in e, as means over directions: Eu +2.94, W +4.59, O −1.88 (principal values −3.32, −1.26 and −1.07).", "Static permittivity, with the ions free and the cell held: 10.8 in the plane of a and b and 9.03 along c, with a mean of 10.2. Of the 6.24 that the ions add to the mean, 3.22 comes from the vibration at 119 cm⁻¹ (kinetic energy 50% Eu, 34% O and 17% W), 0.76 from that at 230 cm⁻¹ (91% O) and 0.65 from that at 785 cm⁻¹ (88% O and 12% W). The lowest vibration that adds 0.1 or more is at 118 cm⁻¹ (60% Eu and 35% W), and adds 0.54. The polar vibrations' mean frequency, weighted by what each adds and taken over inverse squares, is 146 cm⁻¹.", "Optical vibrations at Γ, without the longitudinal shift, run from 66 to 907 cm⁻¹, and number 33. The lowest one's kinetic energy is 74% W, 13% Eu and 13% O, and the highest one's 100% O. With the field that a long polar wave brings, the polar vibrations reach 881 cm⁻¹ at most, so the highest frequency is still the 907 of one that isn't polar."]}, "run_times": {"this_calculation": ["Our DFT code, r²SCAN+U+rVV10 single point, 4 runs (12 atoms, spin-polarised): from 17 s (32 k-points, light settings) to 47 s (75 k-points) on 4 vCPUs (AMD EPYC), summing to 2.0 min.", "Our DFT code, r²SCAN+U+rVV10 single point, 2 runs (12 atoms, spin-polarised): 16 s (256 k-points) and 18 s (245 k-points) on 16 vCPUs (AMD EPYC).", "Our DFT code, r²SCAN+U+rVV10 search for the lowest filling of the orbitals, 2 runs (12 atoms, 16 k-points, spin-polarised, light settings): 15 s to 2.7 min each on 4 vCPUs (AMD EPYC).", "Our DFT code, r²SCAN+U+rVV10 relaxation (12 atoms, 128 k-points, spin-polarised, 5 steps): 51 s on 16 vCPUs (Intel Xeon).", "Our DFT code, PBEsol+U single point, 2 runs (12 atoms, spin-polarised): 14 s (75 k-points) and 36 s (245 k-points) on 4 vCPUs (Intel Xeon).", "Our DFT code, PBEsol+U relaxation (12 atoms, 75 k-points, spin-polarised, 7 steps): 64 s on 4 vCPUs (Intel Xeon).", "Our DFT code, PBEsol+U single point with band energies (12 atoms, 245 k-points, bands at 50 k-points, spin-polarised): 14 s on 16 vCPUs (Intel Xeon).", "Our DFT code, PBEsol+U single point with band energies (12 atoms, 245 k-points, bands at 8 k-points, spin-polarised): 37 s on 4 vCPUs (Intel Xeon).", "Our DFT code, PBEsol+U DFPT Γ-point phonons, permittivity and Born charges with their ground state (12 atoms, 75 k-points, spin-polarised): 3.2 min on 16 vCPUs (Intel Xeon).", "Together these used 1.8 vCPU-hours."]}}